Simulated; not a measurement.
{"formula": "Ir2ZnAl8", "space_group": "C2/m", "property": "electric field gradients and quadrupole couplings", "method": {"name": "r²SCAN", "program": "dft", "known_error": "These runs use's own PAW data, which differ from the ground state's."}, "notes": ["The gradients are for atoms at rest. Vzz is the tensor's principal value of largest size. A coupling is the size of eQVzz/h, for the isotope's tabulated quadrupole moment Q (Stone, IAEA, INDC(NDS)-0833, 2021). A site's number counts its element's sites in the structure's order.", "Spin–orbit coupling is left out, which can move the gradients at and beside Ir. In our tests it moved some heavy elements' by next to nothing, and Bi's in Bi₂Se₃ by over half."], "caution": "Some of these results are doubtful; see the notes after them.", "structure": {"cell": {"a": 6.91, "b": 13.967, "c": 4.716, "beta": 132.16}, "sites": [["Ir", "4g", 0, 0.3408, 0], ["Zn", "2a", 0, 0, 0], ["Al", "4h", 0, 0.1021, 0.5], ["Al", "4i", 0.438, 0, 0.6899], ["Al", "8j", 0.2463, 0.3175, 0.7513]], "relaxed_in": "r²SCAN", "starting_structure": "a calculated one from the Alexandria database"}, "values": {"sites": {"Ir": {"Vzz_1e21_V_per_m2": 6.88, "asymmetry": 0.37, "Vzz_axis": "at 75° to its shortest bond (to Al)", "isotope": "191Ir", "quadrupole_coupling_size_MHz": 136, "highest_NQR_line_MHz": 69.4}, "Zn": {"Vzz_1e21_V_per_m2": 3.34, "asymmetry": 0.26, "isotope": "67Zn", "quadrupole_coupling_size_MHz": 9.85, "highest_NQR_line_MHz": 2.92}, "Al1": {"Vzz_1e21_V_per_m2": -2.24, "asymmetry": 0.96, "isotope": "27Al", "quadrupole_coupling_size_MHz": 7.93, "highest_NQR_line_MHz": 2.11}, "Al2": {"Vzz_1e21_V_per_m2": 4.66, "asymmetry": 0.54, "isotope": "27Al", "quadrupole_coupling_size_MHz": 16.5, "highest_NQR_line_MHz": 4.72}, "Al3": {"Vzz_1e21_V_per_m2": 2.8, "asymmetry": 0.91, "isotope": "27Al", "quadrupole_coupling_size_MHz": 9.93, "highest_NQR_line_MHz": 2.67}}}, "ground_state": {"method": "r²SCAN", "program": "dft", "energy_above_hull_meV_per_atom": 41, "magnetic_order": "none"}, "notes_on_the_results": {"notes": ["By Löwdin's projections in the DFT code, Ir's d orbitals hold 8.18 electrons, and dxy + dx²−y² − (dxz + dyz)/2 − dz² is +0.03, with z along the axis of Vzz. These counts move charge from anions to cations, so they compare only between sites with like neighbours, and to about 0.03 electron. A positive imbalance makes Vzz more positive, but uneven p orbitals, which aren't counted, often outweigh it.", "The gradient at Ir is less sure than the known error says.", "At Zn, Al1, Al2 and Al3, a coarser mesh of k-points may change the gradient by up to a quarter, or by 0.04 × 10²¹ V/m² where it is small.", "Where the asymmetry is near 1, Vzz's sign and axis say little."]}, "run_times": {"this_property": ["r²SCAN single point with electric field gradients (11 atoms, 1,080 k-points): 1.9 min on 4 vCPUs (Intel Xeon).", "r²SCAN single point with electric field gradients on a coarser k-mesh as a check (11 atoms, 540 k-points): 28 s on 4 vCPUs (Intel Xeon).", "r²SCAN single point (11 atoms, 540 k-points): 12 s on 16 vCPUs (AMD EPYC).", "Together these used 13 vCPU-minutes."]}}